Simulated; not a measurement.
{"formula": "KBaAsO4", "space_group": "Pnma", "property": "spin–orbit splittings at the band edges", "method": {"name": "r²SCAN with spin–orbit coupling", "program": "dft", "known_error": "In our tests on 11 semiconductors with no atom heavier than tellurium, r²SCAN's split-off energies were typically 5% under the measured ones (in Carrier and Wei, arXiv:cond-mat/0403409), while its gaps are usually too narrow, and its spin splittings have had only one test against measurement (Sakano et al., arXiv:1205.3005)."}, "notes": ["The bands, and so the gap, were made self-consistent with spin–orbit coupling, with no atom moved.", "The crystal has an inversion, which with time reversal keeps every level twofold, so no band's spins are split.", "The remaining notes are on the crystal's structure and ground state.", "The gap in r²SCAN is typically 20 to 30% too narrow, by our tests."], "values": {"r²SCAN_gap_without_the_coupling_eV": 4.95, "r²SCAN_gap_with_the_coupling_eV": 4.95, "valence_top_at": "Γ", "conduction_bottom_at": "Γ", "valence_spin_splitting_meV": 0, "valence_spin_splitting_coefficient_α_eV_Å": 0, "conduction_spin_splitting_meV": 0, "conduction_spin_splitting_coefficient_α_eV_Å": 0}, "structure": {"cell": {"a": 7.787, "b": 5.875, "c": 10.334}, "sites": [["K", "4c", 0.1635, 0.25, 0.0796], ["Ba", "4c", 0.4947, 0.25, 0.8021], ["As", "4c", 0.229, 0.25, 0.4184], ["O", "4c", 0.0116, 0.25, 0.4224], ["O", "4c", 0.3087, 0.25, 0.5716], ["O", "8d", 0.2022, 0.5131, 0.8413]], "relaxed_in": "r²SCAN", "starting_structure": "a calculated one from the Materials Project"}, "ground_state": {"method": "r²SCAN", "program": "dft", "energy_above_hull_meV_per_atom": 0, "magnetic_order": "none"}, "notes_on_the_results": {"notes": ["Without the coupling, neither edge is a threefold level that lies clear of the other bands, so no split-off energy is given."]}, "run_times": {"this_property": ["r²SCAN+SOC single point with band energies (28 atoms, 24 k-points, with a search for the band edges over many further k-points): 38 s on 16 vCPUs (AMD EPYC)."]}}